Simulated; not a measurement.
{"property": "core-level binding energies and their shifts (XPS)", "surface": "α-cristobalite SiO₂(101) with 4.9 Si–CH₃ per nm²", "species": "Hacac (acetylacetone (enol)), after a reaction on the surface. It has become C6H11O2 (with CH3 from the slab, bonded to the surface's Si). Within the adsorbate 1 O–H bond opened and 1 O–H bond formed. Within the slab 1 Si–C bond opened.", "structure_from": "r²SCAN+rVV10 in our DFT code relaxed it, after a search with a learned potential. That search was for the whole adsorbate and met this product on the way, so other products may lie lower, and the barrier to it wasn't calculated. In that functional it lies at -0.83 eV from the clean slab and the free adsorbate.", "series": ["Core levels of the products of the adsorption of Hacac on α-cristobalite SiO₂(101), changing how the surface is ended"], "slab": "The slab was cut from the bulk crystal, with two sheets of tetrahedra. Its lowest layers are held at the bulk's places, and their cut bonds are capped with H. Its top was annealed with the learned potential PET-MAD-S 1.6, and r²SCAN+rVV10 then chose among several forms. Here its cell has 58 O, 32 Si, 40 H and 13 C in all, on 1.63 nm², which makes 0.61 of the added species per nm².", "definition": "A binding energy is the energy that takes one electron out of that atom's core shell, with the other electrons relaxed and the nuclei held, as in the main line of an X-ray photoelectron spectrum (XPS). It counts from the clean face's vacuum level, with the substrate's own lines held where they are on the clean face, as spectra are aligned in practice. A measured spectrum counts from the sample's Fermi level, and so lies several eV lower, so it's the distances between the lines here, the substrate's included, that compare with one. A shift is this line less the other, so that a positive one is a higher binding energy. Its initial-state part is the change in the depth of the shell's Kohn–Sham level without a hole, and its final-state part is the rest, which is negative where the hole is better screened. Satellites, multiplets and vibrations are left out.", "method": "Plane-wave PAW DFT in VASP 6.6.1, in r²SCAN, HSE06 and PBEsol, all on that one structure, with a cutoff of 450 eV, real-space projectors, Gaussian smearing of 0.05 eV, the Γ point, and the Coulomb kernel cut off across the vacuum. The PAW files are O, Si_GW, H and C. Each energy is the difference of two self-consistent total energies, with and without the hole (ΔSCF). The hole is spherical and has no spin, and the rest of the core is frozen. The runs have no spin. The electron leaves the slab. Our own classical correction turns the thin slab, with a hole in every cell, into a thick solid with one hole. It treats the hole as a charge in a layered dielectric (after Komsa and Pasquarello, Phys. Rev. Lett. 110, 095505, 2013), whose permittivity is the slab's own answer to a field in r²SCAN. With a hole the bands' fillings are held, with few or no empty bands, so VASP's warnings of too few bands and of their order are expected. The energy is minimised until a step gains under 3 meV, or for at most 16 steps (twice, if those still gain over 30), in PBEsol from the ground state's orbitals, and then in each other functional from the last one's. That aims at the state which grows out of the ground state, though where the hole pulls an empty level down, electrons can drift into it. Charges are Bader's, from critic2, and count the hole's own. They're only a rough guide to a shift, since a hole makes its atom's basin swell, and the border between two atoms of one element moves easily. So a species' gain of Bader electrons overstates what the hole draws from the slab, most of all where its atom is bonded to the surface. A bond here is a distance within about 0.4 Å of the sum of two covalent radii.", "scale": "The calculation gives only differences, so each functional is made to match one measured line of each element, which no shift depends on: O 1s at 539.9 eV in H2O gas (as given by Ozaki et al., 2016); C 1s at 290.84 eV in CH4 gas (as given by Wang and Chong, 2025); Si 2p3/2 at 107.1 eV in SiH4 gas (our estimate from the 107.3 eV that Ozaki et al., 2016 give for Si 2p, which we take for the doublet's centre).", "known_errors": "Our lab check was on OH, water and small molecules on oxides, half of them on TiO₂. r²SCAN missed 14 measured shifts between two lines of one element in one sample by 0.30 eV on average, or 11% of their mean size (HSE06 by 0.31 eV and PBEsol by 0.29 eV), and by 1.1 at most, and had the right sign in 14 of the 14 of 0.2 eV or more. It missed 4 distances between lines of unlike elements by 0.34 eV on average, or 0.16% (HSE06 by 0.26 eV and PBEsol by 0.53 eV), and by 0.5 at most. That met our own marks. It had no case like this one, with such a species on this sort of substrate, so these values' errors may be larger. On the molecules by which we chose the PAW files, r²SCAN's shifts differed on average from those of all-electron PySCF, whose whole core relaxes, by 0.03 eV for O (2%; 8 molecules; 0.05 eV in the final-state part alone), 0.05 eV for C (1%; 10 molecules; 0.03 eV in the final-state part alone) and 0.18 eV for Si (7%; 6 molecules; 0.11 eV in the final-state part alone). In tests on a few insulators and semiconductors, a line moved by 0.03 eV on average and 0.16 at most with the holes twice as far apart, at the same coverage (21 holes, in PBEsol); by 0.03 eV on average and 0.10 at most with a thicker slab (9 holes, in PBEsol); by 0.01 eV on average and 0.08 at most with a finer k-mesh (15 holes, in PBEsol); by 0.03 eV on average and 0.13 at most with a cutoff of 600 eV and exact projectors (9 holes, in r²SCAN). Between our thin slabs of one compound, the distance of the substrate's own lines from each other varies by up to about 0.4 eV (0.7 in SrTiO₃). No shift of a surface species from a free molecule was checked against measurements, and such a one also has the error of the face's vacuum level. The lines are for this coverage, and include the field of the species in the other cells. In three PBEsol tests outside metals, a quarter of the coverage moved a line by 0.14 to 0.37 eV, or 14 to 27% of the species' change to the vacuum level. A line also depends on its structure: bonds 0.02 Å shorter moved one molecule's Hf 4f by 0.22 eV.", "substrate": {"about": "Its own lines are of a hole on one atom near the clean slab's middle, which is only 4 Å under its outermost atoms, moved by their initial-state shifts to the mean of that element's atoms there.", "binding_energy_eV": {"Si 2p3/2": {"r²SCAN": 107.46, "HSE06": 107.46, "PBEsol": 107.22}, "O 1s": {"r²SCAN": 536.82, "HSE06": 536.75, "PBEsol": 536.8}}, "electronic_permittivity_in_the_slab's_middle_in_r²SCAN": 2.2, "change_of_the_vacuum_level_from_the_clean_face's_in_r²SCAN_eV": -0.02}, "lines": [{"line": "O 1s", "atom": "O1", "which_is": "O in C5H8O2, bonded to C, and to Si of the surface", "atoms_like_it_with_itself": 1, "bond_lengths_ang": {"C": [1.48], "surface Si": [1.64]}, "hydrogen_bonds": ["accepted from O, 1.94 Å from the H"], "height_over_the_clean_face's_outermost_heavy_atom_ang": -0.5, "binding_energy_eV": {"r²SCAN": 536.79, "HSE06": 536.77, "PBEsol": 536.86}, "shifts": [{"from": "the substrate's own line", "eV": {"r²SCAN": -0.03, "HSE06": 0.02, "PBEsol": 0.06}, "initial-state_part_in_r²SCAN_eV": 0.36, "final-state_part_in_r²SCAN_eV": -0.39}, {"from": "free Hacac's O bonded to C", "eV": {"HSE06": -0.41, "PBEsol": -0.47}, "initial-state_part_in_r²SCAN_eV": 0.34, "final-state_part_in_r²SCAN_eV": -0.76}], "in_r²SCAN": {"bader_charge_without_and_with_the_hole_e": [-1.39, -0.8], "species'_gain_of_bader_electrons_with_the_hole": 0.31, "correction_for_the_hole's_images_already_included_eV": 2.06}}, {"line": "C 1s", "atom": "C2", "which_is": "C in C5H8O2, bonded to O and 2 C, and to C of the surface", "atoms_like_it_with_itself": 1, "bond_lengths_ang": {"O": [1.48], "C": [1.5, 1.52], "surface C": [1.53]}, "height_over_the_clean_face's_outermost_heavy_atom_ang": 0.8, "binding_energy_eV": {"r²SCAN": 291.65, "HSE06": 291.76, "PBEsol": 291.66}, "shifts": [{"from": "free Hacac's C bonded to O and 2 C (the one at 292.87 eV in r²SCAN, 1.25, 1.43 and 1.50 Å from its heavy neighbours)", "eV": {"r²SCAN": -1.22, "HSE06": -1.32, "PBEsol": -1.18}, "initial-state_part_in_r²SCAN_eV": -0.37, "final-state_part_in_r²SCAN_eV": -0.85}], "in_r²SCAN": {"bader_charge_without_and_with_the_hole_e": [0.47, -0.59], "species'_gain_of_bader_electrons_with_the_hole": 0.63, "correction_for_the_hole's_images_already_included_eV": 2.15}}, {"line": "O 1s", "atom": "O3", "which_is": "O in C5H8O2, bonded to H and C", "atoms_like_it_with_itself": 1, "bond_lengths_ang": {"H": [0.97], "C": [1.36]}, "hydrogen_bonds": ["donated to O, 1.94 Å from the H"], "height_over_the_clean_face's_outermost_heavy_atom_ang": 0.6, "binding_energy_eV": {"r²SCAN": 537.76, "HSE06": 537.71, "PBEsol": 537.73}, "shifts": [{"from": "the substrate's own line", "eV": {"r²SCAN": 0.94, "HSE06": 0.96, "PBEsol": 0.93}, "initial-state_part_in_r²SCAN_eV": 0.74, "final-state_part_in_r²SCAN_eV": 0.2}, {"from": "free Hacac's O bonded to H and C", "eV": {"r²SCAN": -0.93, "HSE06": -0.95, "PBEsol": -0.99}, "initial-state_part_in_r²SCAN_eV": -0.35, "final-state_part_in_r²SCAN_eV": -0.58}], "in_r²SCAN": {"bader_charge_without_and_with_the_hole_e": [-1.29, -0.78], "species'_gain_of_bader_electrons_with_the_hole": 0.16, "correction_for_the_hole's_images_already_included_eV": 2.13}}, {"line": "C 1s", "atom": "C4", "which_is": "C in C5H8O2, bonded to 2 C and O", "atoms_like_it_with_itself": 1, "bond_lengths_ang": {"C": [1.34, 1.48], "O": [1.36]}, "height_over_the_clean_face's_outermost_heavy_atom_ang": 1.0, "binding_energy_eV": {"r²SCAN": 291.07, "HSE06": 291.14, "PBEsol": 291.06}, "shifts": [{"from": "free Hacac's C bonded to O and 2 C (the one at 292.87 eV in r²SCAN, 1.31, 1.38 and 1.49 Å from its heavy neighbours)", "eV": {"r²SCAN": -1.8, "HSE06": -1.87, "PBEsol": -1.81}, "initial-state_part_in_r²SCAN_eV": -1.04, "final-state_part_in_r²SCAN_eV": -0.76}], "in_r²SCAN": {"bader_charge_without_and_with_the_hole_e": [0.28, -0.61], "species'_gain_of_bader_electrons_with_the_hole": 0.21, "correction_for_the_hole's_images_already_included_eV": 2.17}}, {"line": "C 1s", "atom": "C5", "which_is": "C in C5H8O2, bonded to 3 H and C", "atoms_like_it_with_itself": 2, "bond_lengths_ang": {"H": [1.09, 1.09, 1.09], "C": [1.52]}, "height_over_the_clean_face's_outermost_heavy_atom_ang": 0.8, "binding_energy_eV": {"r²SCAN": 289.48, "HSE06": 289.5, "PBEsol": 289.45}, "shifts": [{"from": "free Hacac's C bonded to 3 H and C (the one at 290.88 eV in r²SCAN, 1.50 Å from its heavy neighbour)", "eV": {"r²SCAN": -1.4, "HSE06": -1.44, "PBEsol": -1.43}, "initial-state_part_in_r²SCAN_eV": -0.48, "final-state_part_in_r²SCAN_eV": -0.92}], "in_r²SCAN": {"bader_charge_without_and_with_the_hole_e": [-0.01, -1.13], "species'_gain_of_bader_electrons_with_the_hole": 0.24, "range_of_the_like_atoms'_initial-state_shifts_from_this_one_eV": [0.0, 0.25], "correction_for_the_hole's_images_already_included_eV": 2.14}}, {"line": "C 1s", "atom": "C6", "which_is": "C in C5H8O2, bonded to H and 2 C", "atoms_like_it_with_itself": 1, "bond_lengths_ang": {"H": [1.08], "C": [1.34, 1.5]}, "height_over_the_clean_face's_outermost_heavy_atom_ang": 1.0, "binding_energy_eV": {"r²SCAN": 288.72, "HSE06": 288.77, "PBEsol": 288.79}, "shifts": [{"from": "free Hacac's C bonded to H and 2 C", "eV": {"r²SCAN": -1.42, "HSE06": -1.39, "PBEsol": -1.45}, "initial-state_part_in_r²SCAN_eV": -0.52, "final-state_part_in_r²SCAN_eV": -0.9}], "in_r²SCAN": {"bader_charge_without_and_with_the_hole_e": [0.2, -1.23], "species'_gain_of_bader_electrons_with_the_hole": 0.21, "correction_for_the_hole's_images_already_included_eV": 2.17}}, {"line": "Si 2p3/2", "atom": "Si7", "which_is": "surface Si bonded to 3 O, and to O of the species", "atoms_like_it_with_itself": 1, "bond_lengths_ang": {"O": [1.61, 1.62, 1.62], "species O": [1.64]}, "height_over_the_clean_face's_outermost_heavy_atom_ang": -2.1, "binding_energy_eV": {"r²SCAN": 107.56, "HSE06": 107.58, "PBEsol": 107.33}, "shifts": [{"from": "the substrate's own line", "eV": {"r²SCAN": 0.1, "HSE06": 0.12, "PBEsol": 0.11}, "initial-state_part_in_r²SCAN_eV": 0.14, "final-state_part_in_r²SCAN_eV": -0.04}], "in_r²SCAN": {"bader_charge_without_and_with_the_hole_e": [3.23, 3.48], "correction_for_the_hole's_images_already_included_eV": 1.97}}, {"line": "C 1s", "atom": "C8", "which_is": "surface C bonded to 3 H, and to C of the species", "atoms_like_it_with_itself": 1, "bond_lengths_ang": {"H": [1.09, 1.09, 1.09], "species C": [1.53]}, "height_over_the_clean_face's_outermost_heavy_atom_ang": 1.8, "binding_energy_eV": {"r²SCAN": 289.54, "HSE06": 289.56, "PBEsol": 289.52}, "in_r²SCAN": {"bader_charge_without_and_with_the_hole_e": [-0.02, -1.11], "correction_for_the_hole's_images_already_included_eV": 2.23}}], "agreement_of_the_functionals": {"shifts_whose_sign_they_agree_on": 7, "shifts_whose_sign_they_disagree_on": 0, "other_shifts_within_0.1_eV_of_zero_in_one_or_more": 2, "their_mean_span": "0.06 eV, or 7% of the shifts' mean size"}, "clean_face's_top_atoms'_binding_energies_in_r²SCAN_eV": ["C bonded to 3 H and Si, 0.0 Å deep: 289.29", "Si bonded to 3 O and C, 1.7 Å deep: 107.06", "O bonded to 2 Si, 1.7 Å deep: 536.93", "Si bonded to 4 O, 2.8 Å deep: 107.51", "C bonded to 3 H and Si, 0.5 Å deep: 289.20", "Si bonded to 3 O and C, 2.2 Å deep: 107.03", "O bonded to 2 Si, 2.4 Å deep: 536.92", "O bonded to 2 Si, 2.8 Å deep: 536.84"], "structure": {"about": "In Å, with z along the outward normal. The atoms with lines are numbered, and the rest of the species and the slab's nearest atoms follow.", "cell_ang": [[12.857, 0.0, 0.0], [-2.052, 12.692, 0.0], [0.0, 0.0, 22.0]], "atoms": ["O1 0.00 0.00 0.00", "C2 -0.25 -0.69 1.29", "O3 -2.13 1.46 1.07", "C4 -2.55 0.25 1.52", "C5 0.38 -2.07 1.30", "C6 -1.72 -0.80 1.56", "Si7 -0.05 -0.49 -1.56", "C8 0.42 0.18 2.35", "C -3.97 0.27 1.95", "H -4.63 0.44 1.10", "H -4.13 1.08 2.66", "H -4.24 -0.67 2.43", "H -2.11 -1.76 1.89", "H 1.45 -2.01 1.09", "H 0.25 -2.51 2.29", "H -0.09 -2.74 0.57", "H -1.31 1.32 0.57", "H 0.27 -0.26 3.33", "H 1.49 0.26 2.16", "H 0.00 1.19 2.36", "O 0.59 0.68 -2.47", "O -1.55 -0.82 -2.07", "O 0.85 -1.83 -1.76", "H 3.21 -2.09 0.06", "H -0.97 3.45 0.78", "O -0.24 -4.17 -1.25", "H -5.89 -1.88 1.18", "H -4.42 2.81 0.62", "H 2.75 0.05 0.54", "H 3.23 -3.76 0.64", "H -3.05 3.87 0.34", "H -4.45 -2.86 0.86", "O -4.04 -0.89 -1.22", "C 3.73 -3.04 -0.02", "H -1.84 -4.77 1.19", "O -2.87 1.41 -1.79", "H 0.79 3.23 0.79", "C -0.02 3.93 0.56", "C -3.98 3.51 -0.09", "C -5.44 -2.60 0.49", "Si 0.73 -3.36 -2.26"]}, "run_times": ["the ground state of a slab in VASP, in PBEsol and then r²SCAN and then HSE06, with its answer to a field (143 atoms): 1,146 s on 16 vCPUs (AMD EPYC).", "a core hole of a slab in VASP, in PBEsol and then r²SCAN and then HSE06, 8 runs (143 atoms): 553 to 1,015 s each on 16 vCPUs (AMD EPYC, Intel Xeon)."]}